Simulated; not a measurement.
{"formula": "Ir2NiGa", "space_group": "Fm-3m", "property": "magnetic ground state among collinear orders", "method": {"name": "r²SCAN", "program": "dft", "known_error": "On metals of V to Ni other than oxides and halides in our tests, it told rightly whether a magnet has a net moment or is an antiferromagnet in 82 of 96, made strong magnets' net moments 14% too large on average, and gave moments to 13 of 22 that have no magnetic order. Its competing phases and elements may have used any of our builds. Put on one zero, their energies agreed within 0.13 meV per atom in nine of ten, but about one magnetic run in fifty ended in another state."}, "notes": ["The moments are spins alone, and a site's is that within a sphere whose radius is about 0.4 of its atom's shortest bond.", "The values with spin–orbit coupling rest on a further run, with no atom moved and the spins started along c. All the others leave it out.", "Moments that are too large can reverse the polarisation's sign, as they do in iron.", "In our tests r²SCAN made most magnetic metals' net moments too large, a few by over half. A weak moment can be several times too large, and even a large one may not be real."], "caution": "Some of these results are doubtful; see the notes after them.", "structure": {"cell": {"a": 5.958}, "sites": [["Ir", "8c", 0.25, 0.25, 0.25], ["Ni", "4a", 0, 0, 0], ["Ga", "4b", 0.5, 0.5, 0.5]], "relaxed_in": "r²SCAN", "starting_structure": "a calculated one from the Alexandria database"}, "values": {"magnetic_order": "ferromagnetic", "kind_of_order_is_decided_in_this_method": true, "net_moment_μB_per_formula_unit": 1.96, "magnetisation_T": 0.43, "site_moments_μB": {"Ir": 0.45, "Ni": 1.11}, "spin_polarisation_at_fermi_level_percent": -64, "with_spin_orbit": {"sizes_of_spin_moments_μB": {"Ir": 0.44, "Ni": 1.08}, "net_spin_moment_μB_per_formula_unit": 1.92}, "without_it_on_the_same_k_points": {"sizes_of_spin_moments_μB": {"Ir": 0.46, "Ni": 1.12}, "net_spin_moment_μB_per_formula_unit": 2.0}, "list_of_orders": [{"order": "parallel spins", "energy_meV_per_magnetic_atom": 0}, {"order": "spins opposed in 2/3 of the Ni–Ni pairs at 4.21 Å (no moment on Ir)", "energy_meV_per_magnetic_atom": 51}, {"order": "spins opposed in half of the Ni–Ni pairs at 4.21 Å (0.1 μB on Ir)", "energy_meV_per_magnetic_atom": 113}, {"order": "no moments", "energy_meV_per_magnetic_atom": 236}]}, "ground_state": {"method": "r²SCAN", "program": "dft", "energy_above_hull_meV_per_atom": 31}, "notes_on_the_results": {"notes": ["By their coarse meshes of k-points, the list's energies can be several meV off.", "The polarisation is averaged over about 0.1 eV, and is negative since it favours the minority spin.", "This is the lowest state found from eight collinear starts. The list's distances and energies, per Ni, are from rougher runs with fewer k-points, on the structure relaxed from parallel spins. With the two compared states relaxed and with the full k-points, the best other state lies 52 meV per Ni higher."]}}